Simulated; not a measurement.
{"formula": "FeHfF6", "space_group": "Immm", "property": "dielectric response", "method": {"name": "PBEsol+U (U = 3.5 eV on Fe) perturbation theory, at 0 K, in its magnetic order and averaged over that order's domains", "program": "dft", "known_error": "In our tests of PBEsol on magnetic insulators, nearly all with a U, the electronic permittivity was typically 17% above the measured one (17 crystals, whose mean errors ran from 5 to 40%), and the static one typically 15% off, mostly too high, and at worst by about 43% (19, many measured at room temperature)."}, "notes": ["The indices and the reflectance, at normal incidence, hold well below the gap and above the vibrations, and the polarisability is by Clausius and Mossotti's relation. A single permittivity is a mean over directions, and the single index and the reflectance follow from the mean electronic permittivity. The principal indices are listed lowest first, and the birefringence is their spread.", "Tensors have x along a and y in the plane of a and b, and a Born tensor is that of the atom at its site's listed position, with a row for each direction of the field. An element's sites are numbered in the structure's order.", "The listed frequencies are harmonic, at Γ and transverse, with each degenerate set given once. Stability away from Γ wasn't calculated.", "The values leave out spin–orbit coupling.", "The remaining notes are on the crystal's structure and ground state.", "In our tests on five chlorides and bromides, the gap in r²SCAN with a U was up to 1.5 eV too narrow. We have tested no fluoride, whose gap may be several eV too narrow.", "r²SCAN+U can choose the wrong magnetic order, or give one to a crystal that really has none.", "With a U, an order of the d orbitals can distort a crystal far more than it really does."], "caution": "Some of these results are doubtful; see the notes after them.", "values": {"static_permittivity": 6.1, "electronic_permittivity": 2.19, "ionic_permittivity": 3.9, "refractive_index": 1.48, "principal_refractive_indices": [1.477, 1.482, 1.485], "birefringence": 0.008, "reflectance_below_the_gap": 0.038, "electronic_polarisability_Å3_per_formula_unit": 9.12, "static_permittivity_tensor": [[6.64, 0, 0], [0, 6.06, 0], [0, 0, 5.59]], "electronic_permittivity_tensor": [[2.2, 0, 0], [0, 2.18, 0], [0, 0, 2.2]], "born_charges_e": [{"site": "Fe", "mean": 2.58, "tensor": [[2.62, 0, 0], [0, 2.65, 0], [0, 0, 2.46]]}, {"site": "Hf", "mean": 4.66, "tensor": [[4.69, 0, 0], [0, 4.62, 0], [0, 0, 4.68]]}, {"site": "F1", "mean": -1.2, "tensor": [[-0.57, 0, 0], [0, -0.62, 0], [0, 0, -2.41]]}, {"site": "F2", "mean": -1.21, "tensor": [[-1.54, -0.93, 0], [-0.91, -1.51, 0], [0, 0, -0.58]]}], "infrared_active_frequencies_cm-1": [119, 123, 171, 172, 180, 239, 243, 254, 480, 491, 492], "permittivity_that_each_adds": [0.23, 0.05, 0.84, 0.85, 0.73, 0.05, 0.03, 0.04, 0.38, 0.35, 0.36], "other_optical_frequencies_cm-1": [11, 11, 14, 133, 227, 232, 236, 357, 501, 654], "highest_polar_longitudinal_frequency_cm-1": 613}, "structure": {"cell": {"a": 5.663, "b": 5.811, "c": 8.168}, "sites": [["Fe", "2a", 0, 0, 0], ["Hf", "2c", 0.5, 0.5, 0], ["F", "4i", 0, 0, 0.2558], ["F", "8n", 0.2501, 0.2562, 0]], "relaxed_in": "r²SCAN+U (U = 2.5 eV on Fe)", "starting_structure": "a calculated one from the Materials Cloud three-dimensional crystals database, as copied in the data set Massive Atomic Diversity"}, "ground_state": {"method": "r²SCAN+U", "program": "dft", "energy_above_hull_meV_per_atom": 17, "magnetic_order": "antiferromagnetic"}, "notes_on_the_results": {"notes": ["Perturbation theory here doesn't take r²SCAN+U with spin, so the crystal was relaxed again in PBEsol+U, with a U of 3.5 eV on Fe. These results are for that crystal, and the structure that is given is the one from which it began. The new cell is 0.2% smaller, and its gap on the k-mesh is 3.17 eV.", "Of the 3.90 that the ions add to the mean permittivity, 0.85 comes from the vibration at 172 cm⁻¹ (kinetic energy 77% F and 14% Hf), 0.84 from that at 171 cm⁻¹ (77% F, 12% Fe and 12% Hf) and 0.73 from that at 180 cm⁻¹ (76% F, 14% Hf and 10% Fe). The lowest vibration that adds 0.1 or more is at 119 cm⁻¹ (97% F), and adds 0.23. The polar vibrations' mean frequency, weighted by what each adds and taken over inverse squares, is 192 cm⁻¹.", "The lowest optical vibration's kinetic energy is 100% F, and the highest one's 100% F.", "The lowest frequency is too near zero to tell whether the crystal would distort, since for such a vibration a real one under 20 cm⁻¹ can't be told from an imaginary one.", "The structure's symmetry forbids piezoelectricity.", "The remaining notes are on the crystal's structure and ground state.", "The crystal's relaxation began in space group Fm-3m with 8 atoms in the primitive cell, and didn't keep that symmetry."]}, "run_times": {"this_property": ["PBEsol+U single point, 4 runs (16 atoms, spin-polarised): from 5 s (24 k-points, light settings) to 23 s (32 k-points) on 4 vCPUs (AMD EPYC), summing to 54 s.", "PBEsol+U search for the lowest filling of the orbitals, 2 runs (16 atoms, 15 k-points, spin-polarised, light settings): 4 s to 2.1 min each on 4 vCPUs (AMD EPYC).", "PBEsol+U relaxation, 2 runs (16 atoms, spin-polarised): 50 s (32 k-points, 7 steps) and 61 s (160 k-points, 2 steps) on 16 vCPUs (AMD EPYC).", "PBEsol+U single point with band energies, 2 runs (16 atoms, 160 k-points, spin-polarised): 19 s (bands at 19 k-points) and 29 s (bands at 80 k-points) on 16 vCPUs (AMD EPYC).", "PBEsol+U DFPT Γ-point phonons, permittivity and Born charges with their ground state (16 atoms, 32 k-points, spin-polarised): 16 min on 16 vCPUs (AMD EPYC).", "Together these used 5.3 vCPU-hours."]}}